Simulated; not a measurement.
{"property": "capture of carriers at a defect's level", "host": "diamond", "formula": "C", "space_group": "Fd-3m", "defect": "Be on a site of C next to Ge on a site of C", "symbol": "Be_C–Ge_C", "level": "(-1/-2)", "series": ["Capture at the levels of Be_C–Ge_C in diamond", "Capture at the (-1/-2) level of Be_C in diamond, alone and with a neighbouring defect", "Capture at the (-1/-2) level of Ge_C in diamond, alone and with a neighbouring defect"], "method": "Every value is calculated by DFT, and not measured, in our plane-wave PAW DFT code. Each is under its method's name: the screened hybrid HSE06; DD-r²SCAN, which is r²SCAN with a share of 1/ε∞ = 0.173 of unscreened exact exchange; the middle-range hybrid HISS; or plain r²SCAN, whose gap is too narrow. The cell has 216 sites, on r²SCAN's lattice, with a shifted 2×2×2 k-mesh and smooth cutoffs centred on 390 eV (HSE06, DD-r²SCAN, HISS and r²SCAN). Each charge's start came from a search of many sites, shapes and spins in r²SCAN and HSE06, on an earlier build. HSE06 relaxed those starts. To find two states that a downhill path joins, one charge's structure is then given the other charge and relaxed. Each method relaxed both states at those spins, and followed each along the line through the minima, with closed shells kept unpolarised. Lower electronic states were searched for at both minima's structures, and not at the other points. The points take a looser SCF tolerance than the default, which moved a test's energy by under 0.2 meV. Where the carrier leaves its orbital on the defect, the difference of the two curves is extended as a straight line. Levels have Kumagai and Oba's correction (Phys. Rev. B 89, 195205), and count from that method's own band edges. Cross-sections follow Alkauskas, Yan and Van de Walle (Phys. Rev. B 90, 075202), on each method's anharmonic curves. All take HSE06's electron–phonon coupling with the bands within 26 meV of the edge, uncorrected for the cell's charge, and a point charge's Sommerfeld factor at HSE06's harmonic mean mass. That analysis is by our own code. There is no spin–orbit coupling, dispersion term, vibrational entropy or narrowing of the gap by vibrations.", "lab_check": {"result": "This kind missed most of the marks that were set before it was compared with measurements. Only its levels passed. The figures are HSE06's, mostly for Si, Ge and GaN, and no gate oxide or silicon nitride was checked.", "levels": "Passed in HSE06 and DD-r²SCAN, and missed in the other two. 55 of 57 were found, and missed by 0.13 eV on average (10% of the gap), and by up to 0.67. DD-r²SCAN's missed by 0.13, HISS's by 0.18 and r²SCAN's by 0.28. Differences within a host missed by 0.14 eV, which is 90% of their mean size, though those over 0.2 eV had the right sign in 93% of pairs. The only three in oxides (Ga₂O₃ and ZnO) were all about 0.4 eV too shallow (34 to 71% of their depth). HSE06's gaps of GaN and AlN are 8% too narrow, and the other hybrids' 5 to 16% too wide. Oxides' gaps may be further off.", "relaxation_energies": "Missed. 20 were too large by 0.17 eV on average (53% of the measured mean), as an offset and not a factor, and the other hybrids' were larger still. In GaN about 0.07 eV of that comes from how the measured ones are defined. Changes within a host were good to 28%, and those over 0.1 eV had the right sign in 96% of pairs. Ten phonon energies were 37% too low, largely as they leave out the ions beyond the cell.", "light": "Missed. All 16 energies were too low, by 0.45 eV on average (17%; DD-r²SCAN's missed by 12% and HISS's by 11%) and by up to 1.3 in ZnO, though changes over 0.2 eV within a host all had the right sign. Ten widths in GaN were within 11% on average, but their order was unreliable.", "cross_sections": "Missed badly. 30 of 44 got a value. The 16 that release under three times their relaxation energy were off by a median factor of 10, and by up to 10⁵. The other 14 were off by a median factor of about 6,000, and by up to 10¹⁰ or more, nearly all too low, as were all 7 at attractive centres.", "barriers": "Missed. The cross-sections' own had a value for only 11, which missed by 0.02 eV on average, or as much as their size. Of the 16 classical barriers on the curves, 8 were under 0.1 eV, and the rest were 0.12 to 2.3 eV. So a high barrier or a small cross-section here doesn't show that the real capture is slow."}, "known_error": "A random sample, of 69 levels of 25 defects, was repeated in HSE06 in a cell about twice as large, at one k-point. In gaps over 2 eV the levels moved by 0.3% of the gap on average, the relaxation energies by 1.5% of their mean and the barriers by 5% of theirs. In narrower gaps those were 1.3%, 7% and 27%, the last mostly in a few cases. Cross-sections typically moved under twofold, but at worst by over 10⁵ (in Ge). By the later, fuller set of those repeats, about one in nine distances between the minima, and one in seven Huang–Rhys factors, moved by 10% or more. Searching 26 crossings in all coordinates changed their barriers by about 20% of their mean, and lowered 5 by over 0.1 eV. In a small cell, VASP's HSE06 repeated 172 sums of the two relaxation energies to 0.3% of their mean in the wider gaps, and to 0.5% in the narrower. In one more it ended in another electronic state, and was 55% higher. A barrier that rests on an extended curve is rough. Searching 61 defects again, with three times the random moves, found a lower state at 7 of their 183 stable charges (4%).", "definitions": "Q is the mass-weighted distance along the straight line from the higher charge's minimum (x = 0) to the lower's (x = 1). A charge's relaxation energy is its energy at the other's structure above its own minimum. Its phonon energy is from the cell's curvature along Q about that minimum, and its Huang–Rhys factor counts the phonons in its relaxation. A barrier on the curves is the least classical energy at which the two states meet, with the carrier at its band's edge. Tunnelling or a crossing off the line can make a real activation energy far lower, and a repulsive centre's field adds to it. Marcus's is (released − λ)²/4λ, for the mean relaxation energy λ, where the two are within twofold. A capture is inverted if it releases more than the final charge's relaxation energy. Light's energies are vertical ones, between the level and that band's edge. They're given where they lie in the gap and both charges keep the carrier on the defect, and don't show that it glows. A width is at half height, for a Gaussian. It takes one vibration along the line for all those in the cell, and so is narrower than they would give wherever soft and stiff ones both take part. A cross-section is for direct capture by many phonons alone, into one final structure, and is the coefficient over √(3kT/m), with the density-of-states mass. It leaves out capture through excited or hydrogen-like states, other vibrations, Auger capture and light, so a real one can be far larger. The carrier is taken to be in its band, though many oxides trap holes by themselves. A host's atom between the sites, with an empty site beside it, has sometimes just swung aside by about 1 Å, with its bonds whole. A small v is a vacancy.", "notes_with_values_in_HSE06_unless_they_name_another_method": ["Some of these results are doubtful; see the notes after them."], "band_gap_eV": {"HSE06": 5.29, "DD-r²SCAN": 5.59, "HISS": 6.02, "r²SCAN": 4.36}, "level_above_valence_band_eV": {"HSE06": 4.29, "DD-r²SCAN": 4.44, "HISS": 4.68, "r²SCAN": 3.78}, "distance_between_the_minima_u½Å": {"HSE06": 0.87, "DD-r²SCAN": 0.85, "HISS": 0.83, "r²SCAN": 0.85}, "longest_move_of_an_atom_Å": {"HSE06": 0.14, "DD-r²SCAN": 0.14, "HISS": 0.14, "r²SCAN": 0.14}, "states": [{"charge": -1, "net_spin_μB": 1, "structure_in_HSE06": "One Ge lies on a 4-fold site of C, with 3 C at 1.80 Å and 1 Be at 1.88 Å. One Be lies 0.49 Å from a 4-fold site of C, with 3 C at 1.61 Å and 1 Ge at 1.88 Å. Those two atoms are 1.88 Å apart.", "relaxation_energy_eV": {"HSE06": 0.4, "DD-r²SCAN": 0.4, "HISS": 0.42, "r²SCAN": 0.38}, "phonon_energy_meV": {"HSE06": 65, "DD-r²SCAN": 67, "HISS": 69, "r²SCAN": 64}, "Huang_Rhys_factor": {"HSE06": 6.2, "DD-r²SCAN": 6.1, "HISS": 6.0, "r²SCAN": 5.9}}, {"charge": -2, "net_spin_μB": 0, "structure_in_HSE06": "One Ge lies on a 4-fold site of C, with 3 C at 1.79 Å and 1 Be at 1.81 Å. One Be lies 0.35 Å from a 4-fold site of C, with 3 C at 1.61 Å and 1 Ge at 1.81 Å. Those two atoms are 1.81 Å apart.", "relaxation_energy_eV": {"HSE06": 0.44, "DD-r²SCAN": 0.45, "HISS": 0.46, "r²SCAN": 0.41}, "phonon_energy_meV": {"HSE06": 73, "DD-r²SCAN": 75, "HISS": 78, "r²SCAN": 72}, "Huang_Rhys_factor": {"HSE06": 6.1, "DD-r²SCAN": 5.9, "HISS": 6.0, "r²SCAN": 5.7}}], "electron_capture": {"reaction": "Be_C–Ge_C(-1) + e⁻ → Be_C–Ge_C(-2)", "centre": "repulsive", "energy_released_eV": {"HSE06": 1.0, "DD-r²SCAN": 1.15, "HISS": 1.34, "r²SCAN": 0.58}, "barrier_on_the_curves_eV": {"r²SCAN": 0.02}, "Marcus's_barrier_eV": {"HSE06": 0.2, "DD-r²SCAN": 0.31, "HISS": 0.46, "r²SCAN": 0.02}, "emitted_light_eV": {"HSE06": 0.56, "DD-r²SCAN": 0.71, "HISS": 0.88, "r²SCAN": 0.17}, "its_width_at_0_K_eV": {"HSE06": 0.41, "DD-r²SCAN": 0.42, "HISS": 0.44}, "absorbed_light_that_frees_the_carrier_eV": {"HSE06": 1.41, "DD-r²SCAN": 1.56, "HISS": 1.76, "r²SCAN": 0.96}, "direct_multiphonon_cross_section_at_300_K_cm²": {"HSE06": 7.8e-20, "DD-r²SCAN": 1.7e-20, "HISS": 2.9e-21, "r²SCAN": 1.1e-18}, "its_range_among_the_hybrids_in_decades": 1.4, "in_HSE06": {"coupling_eV_per_u½Å": 0.042, "coupling_taken_at": "Be_C–Ge_C(-2)", "Sommerfeld_factor_at_300_K": 0.00065, "coefficient_at_300_K_cm³_per_s": 1.3e-12, "cross_section_cm²": {"150 K": 6e-21, "450 K": 3.4e-19}, "its_activation_energy_near_300_K_eV": 0.09}}, "hole_capture": {"reaction": "Be_C–Ge_C(-2) + h⁺ → Be_C–Ge_C(-1)", "centre": "attractive", "energy_released_eV": {"HSE06": 4.29, "DD-r²SCAN": 4.44, "HISS": 4.68, "r²SCAN": 3.78}, "barrier_rests_on_an_extended_curve_in": "r²SCAN", "barrier_on_the_curves_eV": {"HSE06": "over 2.5", "DD-r²SCAN": "over 2.5", "HISS": "over 2.5", "r²SCAN": "over 2.5"}, "Marcus's_barrier_eV": {"HSE06": "over 2.5", "DD-r²SCAN": "over 2.5", "HISS": "over 2.5", "r²SCAN": "over 2.5"}, "emitted_light_eV": {"HSE06": 3.89, "DD-r²SCAN": 4.03, "HISS": 4.26, "r²SCAN": 3.4}, "its_width_at_0_K_eV": {"HSE06": 0.38, "DD-r²SCAN": 0.38, "HISS": 0.4, "r²SCAN": 0.37}, "absorbed_light_that_frees_the_carrier_eV": {"HSE06": 4.73, "DD-r²SCAN": 4.88, "HISS": 5.14, "r²SCAN": 4.19}, "doubts_on_the_cross_section": "In HSE06 the capture releases over three times its relaxation energy, where one vibration gives far too little, and other routes usually take over. An attractive centre often captures much faster through its hydrogen-like states.", "direct_multiphonon_cross_section_at_300_K_cm²": {"HSE06": "under 1e-24", "DD-r²SCAN": "under 1e-24", "HISS": "under 1e-24", "r²SCAN": "under 1e-24"}, "in_HSE06": {"coupling_eV_per_u½Å": 0.024, "coupling_taken_at": "Be_C–Ge_C(-1)", "Sommerfeld_factor_at_300_K": 32.0}}, "agreement_between_methods": {"the_level_lies": {"in the gap's upper half": "HSE06, DD-r²SCAN, HISS and r²SCAN"}, "the_lower_barrier_on_the_curves_is": {"the electron's": "HSE06, DD-r²SCAN, HISS and r²SCAN"}, "the_electron's_capture_is": {"inverted": "HSE06, DD-r²SCAN, HISS and r²SCAN"}, "the_hole's_capture_is": {"inverted": "HSE06, DD-r²SCAN, HISS and r²SCAN"}, "range_of_λ_among_the_hybrids_as_percent_of_its_mean": 5}, "atoms_in_HSE06": {"orbital_that_takes_the_carrier": "By Löwdin's projections at x = 0.5 and one k-point, which can make like atoms differ, it has 48% on Ge1 (mostly p), 7% on Be1 (mostly p), 6% on C2 (mostly p), 6% on C1 (mostly p) and 6% on C3 (mostly p), and 3% on the half of the atoms that is furthest from the defect.", "bonds_and_near_distances_that_change_most_Å_from_-1_to_-2": ["Ge1–Be1 1.883 → 1.805", "C7–C3 1.528 → 1.495", "C8–C2 1.528 → 1.495", "C9–C1 1.528 → 1.495", "C5–C11 1.515 → 1.496", "C4–C10 1.515 → 1.496"], "columns": "atom | place at x = 0, in Å from the defect's middle | move to x = 1, in Å | moments at x = 0 and 1, in μB", "nearest_atoms": ["Ge1 | -0.54 0.54 -0.54 | -0.04 0.04 -0.04 | 0.28 0.00", "Be1 | 0.54 -0.54 0.54 | -0.08 0.08 -0.08 | 0.10 0.00", "C1 | 1.23 -1.23 -0.74 | 0.02 -0.02 0.04 | 0.07 0.00", "C2 | -0.74 -1.23 1.23 | 0.04 -0.02 0.02 | 0.07 0.00", "C3 | 1.23 0.74 1.23 | 0.02 -0.04 0.02 | 0.07 0.00", "C4 | -1.63 -0.40 -1.63 | -0.02 0.02 -0.02 | 0.02 0.00", "C5 | -1.63 1.63 0.40 | -0.02 0.02 -0.02 | 0.02 0.00", "C6 | 0.40 1.63 -1.63 | -0.02 0.02 -0.02 | 0.02 0.00", "C7 | 2.06 -0.23 2.06 | 0.01 0.00 0.01 | 0.03 0.00", "C8 | 0.23 -2.06 2.06 | 0.00 -0.01 0.01 | 0.03 0.00", "C9 | 2.06 -2.06 0.23 | 0.01 -0.01 0.00 | 0.03 0.00", "C10 | -2.43 0.61 -2.43 | -0.02 0.00 -0.02 | 0.01 0.00", "C11 | -2.43 2.43 -0.61 | -0.02 0.02 0.00 | 0.01 0.00"]}, "curves_in_HSE06": {"columns": "x | Q in u½Å | the cell's energy in eV above its own minimum, of Be_C–Ge_C(-1) | of Be_C–Ge_C(-2). Brackets mark a point that the curve leaves out, as one charge's electrons are changing their state there or before it, and a dash one that wasn't obtained.", "points": ["-2.82 | -2.47 | 2.547 | (4.639)", "-2.01 | -1.76 | 1.379 | 3.244", "-1.28 | -1.12 | 0.585 | 2.031", "-0.60 | -0.52 | 0.133 | 1.069", "0.00 | 0.00 | 0.000 | 0.442", "0.25 | 0.22 | 0.024 | 0.254", "0.50 | 0.44 | 0.098 | 0.115", "0.75 | 0.65 | 0.223 | 0.029", "1.00 | 0.87 | 0.402 | 0.000", "1.55 | 1.35 | 0.991 | 0.151", "2.09 | 1.82 | 1.850 | 0.614", "2.62 | 2.29 | 2.995 | 1.412", "3.17 | 2.76 | 4.498 | 2.610"]}, "host_crystal": {"primitive_cell_Å": ["0.0000 1.7799 -1.7799", "-1.7799 -1.7799 0.0000", "0.0000 1.7799 1.7799"], "supercell_matrix": [[-3, 0, 3], [-3, 0, -3], [-3, -6, -3]], "nearest_image_Å": 10.7, "means_over_directions_in_r²SCAN": {"optical_permittivity": 5.78, "static_permittivity": 5.78}, "masses_of_one_band_and_valley_in_HSE06": {"electron": {"density_of_states": 0.48, "harmonic_mean": 0.37}, "hole": {"density_of_states": 0.61, "harmonic_mean": 0.33}}}, "notes_on_the_results": {"notes_with_values_in_HSE06_unless_they_name_another_method": ["In the search for starts this pair at -2 lay above its separated parts at every Fermi level, so there it isn't bound, and would last only while they can't move."]}, "run_times": ["HSE06 relaxation and search for lower electronic states in our DFT code, 3 runs (216 atoms): 24 to 29 s each on one H100.", "HSE06 in our DFT code: both charges' relaxations, the points of both curves, and the searches for lower electronic states (216 atoms): 193 s on one H100.", "HSE06 relaxation of the perfect supercell, and band edges in the primitive cell, in our DFT code (216 atoms): 9 s on one H200.", "HSE06 electron–phonon couplings with the band edges in our DFT code (216 atoms): 119 s on one H100.", "DD-r²SCAN in our DFT code: both charges' relaxations, the points of both curves, and the searches for lower electronic states (216 atoms): 195 s on one H100.", "DD-r²SCAN relaxation of the perfect supercell, and band edges in the primitive cell, in our DFT code (216 atoms): 15 s on one H200.", "HISS in our DFT code: both charges' relaxations, the points of both curves, and the searches for lower electronic states (216 atoms): 253 s on one H100.", "HISS relaxation of the perfect supercell, and band edges in the primitive cell, in our DFT code (216 atoms): 27 s on one H200.", "r²SCAN in our DFT code: both charges' relaxations, the points of both curves, and the searches for lower electronic states (216 atoms): 1,235 s on 32 vCPUs (AMD EPYC 9755).", "r²SCAN relaxation of the perfect supercell, and band edges in the primitive cell, in our DFT code (216 atoms): 27 s on 32 vCPUs (Intel Xeon)."]}